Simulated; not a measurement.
{"formula": "Li4Ta3NbO12", "space_group": "R3", "property": "barrier to an ion's migration", "of": {"ion": "Li", "charge": 1, "mechanism": "interstitial", "path": "the easiest"}, "method": {"name": "r²SCAN in a supercell, on paths from nudged elastic bands in the learned potential PET-MAD", "program": "The DFT code, with UPET 0.3.1 and ASE 3.30 for the paths", "known_error": "For insulators' own interstitials we have compared only four barriers with measurements, and plain r²SCAN was 0.2 to 0.4 eV too low for F in three fluorites, and 0.06 for Ag in AgBr."}, "notes": ["The barrier is the least energy, above the lowest form of one isolated interstitial, at which the hops that were found join into an endless path. The energy to make the interstitial, its binding to other defects, and zero-point motion are left out.", "The supercell has 80 atoms and repeats every 10.3 Å, with the crystal's lattice held. The interstitial is made by adding Li⁺, against a uniform background charge, so no polaron goes with it.", "The potential's own values, the hops' lengths, the neighbours at the saddle and the size corrections come from structures that the learned potential PET-MAD relaxed and DFT didn't. The potential was trained on r²SCAN, and has no notion of charge.", "Each energy has its own size correction, for the strain between the defect and its periodic copies, which the potential finds in a cell of 320 atoms.", "Fixed settings of the search for hops, unless a run says otherwise: BFGS relaxes the defect's forms to 0.015 eV/Å or for 150 steps, whichever comes first. A band starts with 5 to 9 images between its ends, and has springs of 1 eV/Å² and the improved tangent. FIRE moves it to 0.3 eV/Å or for 25 steps, and then, with its top image climbing and looser limits for the others, to 0.04 eV/Å or for 80 steps. A band that passes a resting place is split there. A top image that hasn't settled is then moved on its own, by BFGS. A hop is given up if its ends relax to other places, if over 0.12 eV/Å is left on its top image, or if an atom jumps over 2.2 Å between images. In a larger cell BFGS relaxes each form and saddle to 0.01 eV/Å or for 110 steps, with a saddle kept from moving along its band. Any band still running 120 minutes into the search is stopped, and so is any relaxation at 180 minutes.", "Fixed settings of DFT's correction of a hop: it takes up to 10 quasi-Newton steps, which start from the potential's force constants and move no atom over 0.2 Å. They end once the next is predicted to change the energy by under 0.02 eV, or 0.06 after the last that is allowed, and that change is added. A saddle whose first forces reach 0.15 eV/Å (rms) is also tested by a step off it, if any step is left.", "The values leave out spin–orbit coupling.", "The remaining notes are on the crystal's structure and ground state.", "In a wide-gap oxide of Ti, V, Nb, Ta, Mo or W, the gap in r²SCAN is typically 0 to 15% below the measured edge of absorption, by our tests."], "caution": "Some of these results are doubtful; see the notes after them.", "structure": {"cell": {"a": 5.136, "c": 27.638}, "sites": [["Li", "3a", 0, 0, 0], ["Li", "3a", 0, 0, 0.2489], ["Li", "3a", 0, 0, 0.4987], ["Li", "3a", 0, 0, 0.7482], ["Ta", "3a", 0, 0, 0.1405], ["Ta", "3a", 0, 0, 0.3905], ["Ta", "3a", 0, 0, 0.8904], ["Nb", "3a", 0, 0, 0.6402], ["O", "9b", 0.0459, 0.7025, 0.3567], ["O", "9b", 0.0469, 0.3439, 0.1067], ["O", "9b", 0.0469, 0.3436, 0.6066], ["O", "9b", 0.0471, 0.703, 0.8567]], "relaxed_in": "r²SCAN", "starting_structure": "an ordered model of a disordered alloy, made by putting other elements into a structure from the Materials Project or the Crystallography Open Database and relaxing it with the learned potential PET-OMat"}, "values": {"barrier_eV": 0.78, "path_crosses_the_crystal": "in the ab plane", "hops_calculated_in_DFT": [{"between": "form A and form C", "atoms_move_by_Å": [3.05, 1.58], "saddle_above_the_lowest_form_eV": 0.78}, {"between": "form C and form D", "atoms_move_by_Å": [3.04, 1.62], "saddle_above_the_lowest_form_eV": 0.81}, {"between": "form A and form B", "atoms_move_by_Å": [3.04, 1.62], "saddle_above_the_lowest_form_eV": 0.81}, {"between": "form B and form D", "atoms_move_by_Å": [3.04, 1.63], "saddle_above_the_lowest_form_eV": 0.81}], "energy_above_the_lowest_form_eV": {"form B": 0.0, "form A": 0.0, "form C": 0.01, "form D": 0.03}, "neighbours_of_the_ion_that_moves_farthest": {"at_the_limiting_saddle": "2 O at 1.73 to 1.76 Å, 2 more O at 2.12 to 2.23 Å and 2 Li at 2.46 Å", "nearest_other_atom_there": "O at 2.53 Å", "nearest_O_there_had_they_not_moved": "1.46 to 1.58 Å", "nearest_O_when_it_is_on_its_lattice_site": "6 at 2.03 to 2.29 Å"}, "size_correction_in_the_barrier_eV": -0.01, "by_the_learned_potential_alone": {"barrier_eV": 0.74, "energies_along_the_limiting_hop_without_size_correction_eV": [0.0, 0.25, 0.6, 0.74, 0.46, 0.16, 0.01], "limiting_hop_bows_by_Å": 0.0}}, "ground_state": {"method": "r²SCAN", "program": "dft", "energy_above_hull_meV_per_atom": 1, "magnetic_order": "none"}, "notes_on_the_results": {"notes": ["As the potential relaxes it, without DFT, the interstitial can rest in several forms. Form A is at (0.67, 0.33, 0.39), with 6 O at 2.03 to 2.10 Å and 1 Ta at 2.50 Å. Form B, which is 0.01 eV higher, is at (0.33, 0.67, 0.47), with 6 O at 2.03 to 2.11 Å and 1 Ta at 2.51 Å. Form C, which is 0.02 eV higher, is at (0.67, 0.33, 0.64), with 6 O at 2.04 to 2.09 Å and 1 Ta at 2.50 Å. Form D, which is 0.03 eV higher, is at (0.00, 0.00, 0.56), with 6 O at 2.04 to 2.08 Å and 1 Nb at 2.50 Å.", "For the lowest interstitial, the limiting saddle, the other forms and the other saddles, DFT's energy is that of a structure which the potential relaxed and DFT didn't, since DFT's forces on it were already small.", "On the potential's interstitial and saddle, r²SCAN found forces of 0.06 eV/Å (rms), so small that the energy to be gained by relaxing was only estimated.", "Joining hops into one network in all three directions takes 0.81 eV, by a calculation that rests partly on structures which only the potential relaxed.", "In the supercell the potential has 0.74 eV for the saddle that limits its own easiest path, and on the same structures, with no atom moved, a second potential, PET-OMat, has 0.79 eV.", "The search follows a limited number of forms and hops, and can miss a lower path. Of 16 candidate hops, 9 were followed to a saddle, and 1 of those proved to be several hops in a row."]}, "run_times": {"this_property": ["The learned potential PET-MAD, relaxations and nudged elastic bands for an interstitial's hops (81 atoms, at least 9 paths, minima and saddles relaxed again with 321 atoms): 16 min on 16 vCPUs (Intel Xeon).", "The learned potential PET-MAD, finite-difference Hessian to precondition DFT's steps, 8 runs (81 atoms): 53 to 58 s each on 4 vCPUs (Intel Xeon), summing to 7.3 min.", "r²SCAN single point, 8 runs (81 atoms, 1 k-point, charged cell): 11 to 16 s each on 4 vCPUs (AMD EPYC), summing to 1.9 min.", "Together these used 4.9 vCPU-hours."]}}